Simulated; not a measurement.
{"formula": "MgIn2GeO6", "space_group": "R3", "property": "elastic stiffness", "method": {"name": "r²SCAN, from the stresses under strains of about 1% with the atoms relaxed, at 0 K", "program": "dft", "known_error": "In our tests of r²SCAN on semiconductors and insulators without moments, the bulk modulus was typically 6% from the measured one (167 crystals), and the shear modulus 4%, mostly too high (57)."}, "notes": ["The constants are the independent ones, in Voigt's notation, with x along a and y in the plane of a and b.", "The first three moduli are a polycrystal's, as Hill's means of Reuss's and Voigt's bounds, and they give the sound speeds and the Debye temperature. The hydrostatic bulk modulus is a single crystal's, in the limit of zero pressure. The minimum conductivity is Cahill's estimate of what vibrations alone would carry in the same solid fully disordered, at high temperature, and isn't the crystal's.", "An elastically stable crystal can still have unstable vibrations.", "The remaining notes are on the crystal's structure and ground state.", "The gap in r²SCAN is typically 20 to 30% too narrow, by our tests."], "structure": {"cell": {"a": 5.249, "c": 13.837}, "sites": [["Mg", "3a", 0, 0, 0], ["In", "3a", 0, 0, 0.2176], ["In", "3a", 0, 0, 0.721], ["Ge", "3a", 0, 0, 0.5081], ["O", "9b", 0.0279, 0.7296, 0.5987], ["O", "9b", 0.0505, 0.3363, 0.1054]], "relaxed_in": "r²SCAN", "starting_structure": "a calculated one from the Alexandria database"}, "values": {"bulk_modulus_GPa": 164, "shear_modulus_GPa": 86.7, "young_modulus_GPa": 221, "poisson_ratio": 0.28, "elastically_stable": true, "elastic_constants_GPa": {"C11": 326, "C12": 142, "C13": 86.3, "C33": 235, "C44": 79.9, "C14": 13.2, "C15": 5.7}, "density_g_per_cm3": 6.38, "hydrostatic_bulk_modulus_GPa": 160, "bulk_modulus_bounds_GPa": [160, 168], "shear_modulus_bounds_GPa": [85.0, 88.4], "universal_anisotropy_index": 0.25, "bulk_over_shear_modulus": 1.9, "young_moduli_along_x_y_z_GPa": [247, 247, 204], "linear_compressibilities_along_x_y_z_per_TPa": [1.57, 1.57, 3.1], "longitudinal_sound_speed_km_per_s": 6.63, "transverse_sound_speed_km_per_s": 3.69, "mean_sound_speed_km_per_s": 4.11, "debye_temperature_K": 550, "minimum_lattice_thermal_conductivity_W_per_m_K": 1.6}, "ground_state": {"method": "r²SCAN", "program": "dft", "energy_above_hull_meV_per_atom": 42, "magnetic_order": "none"}, "run_times": {"this_property": ["r²SCAN relaxation in a fixed cell for the elastic constants, 5 runs (10 atoms, 196 k-points): from 5 s (2 steps) to 20 s (5 steps) on 16 vCPUs (AMD EPYC), summing to 73 s."]}}